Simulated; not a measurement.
{"title": "First ligand exchange, on hydroxylated wurtzite ZnO(0001), with 5.6 bridging OH per nm²: ZrCp(NMe₂)₃ binds at O–H and loses NMe₂ as HNMe₂", "sort": "first ligand exchange", "process": "Steps of this sort occur in a precursor's half-cycle of atomic layer deposition. These molecules and this surface are one of many combinations that were calculated for comparison, and need not be a working process.", "equation": "O–H* + ZrCp(NMe₂)₃ → O–Zr(C₅H₅)(NMe₂)₂* + HNMe₂", "notation": "A star marks what is bound to the surface. Cp is cyclopentadienyl and NMe₂ is dimethylamido.", "surface": "hydroxylated wurtzite ZnO(0001), with 5.6 bridging OH per nm²", "molecules": ["ZrCp(NMe₂)₃, (cyclopentadienyl)tris(dimethylamido)zirconium", "HNMe₂, dimethylamine"], "series": [{"series": "on several surfaces: ZrCp(NMe₂)₃ binds at X–H and loses NMe₂ as HNMe₂", "what_changes": "the surface", "here": "hydroxylated wurtzite ZnO(0001), with 5.6 bridging OH per nm²"}, {"series": "on hydroxylated wurtzite ZnO(0001), with 5.6 bridging OH per nm²: a precursor of Zr binds at O–H and loses NMe₂ as HNMe₂", "what_changes": "the rest of the precursor", "here": "ZrCp(NMe₂)₃"}], "method": {"slab": "The slab was cut from the bulk crystal, with 4 bilayers, of which the lowest 2 are held. It has one OH for every two top Zn, at places that were sought with the learned potential PET-MAD and ranked in r²SCAN+rVV10. Its back has H on half of the O, which fills its bands. The cell has r²SCAN+rVV10's own lattice constants. The slab is undoped, so the field of the crystal's spontaneous polarisation isn't screened by carriers. For this record DFT relaxed all but the 54 held atoms of the slab's 114 (Zn₄₈H₁₂O₅₄), in a periodic cell of 11.17 by 11.17 Å at 120° (1.08 nm²) that is 30 Å high.", "dft": "Plane-wave PAW DFT in our DFT code, with a cutoff of 540 eV (around which the plane waves fade out), the Γ point alone, Gaussian smearing of 0.01 eV and a dipole correction. Each gas is one molecule in a box, at the same cutoff. Structures were converged on r²SCAN+rVV10's own forces, to 0.03 eV/Å unless a doubt says otherwise, by our optimiser, in which a learned potential only chooses the next point. Each energy is then a single point with a search for lower electronic states, magnetic ones included. The values in HSE06-D3(BJ), rev-vdW-DF2 and RPBE are such single points on r²SCAN+rVV10's structures, and not those methods' own minima or saddles. RPBE has no dispersion term, so can put a state that dispersion binds, as it does a large adsorbed molecule, far too high.", "search": "Paths were searched with the potential PET-MAD (PET-MAD-S 1.6, learned from r²SCAN without spin), with D3(BJ) added. From 16 choices of reacting atoms it relaxed 224 poses with the bonds half made, tried to climb from 34 of them to saddles, and drove the bonds from 20 other starts, and found 25 paths, repeats included. The choices were of these sorts: at an OH bonded to three Zn, with that group's own hydrogen; at an OH bonded to three Zn, with the proton of a neighbour, an OH bonded to three Zn; at an O atom bonded to four Zn, with the proton of a neighbour, an OH bonded to three Zn; at an OH bonded to three Zn, with that group's own hydrogen, from a start that also touches an O atom bonded to four Zn; at an OH bonded to three Zn, with that group's own hydrogen, from a start that also touches an OH bonded to three Zn. A second learned potential made 192 further searches for saddles and relaxed 200 poses of the adsorbed gas. The path that is given began as the second potential's proposal. 5 of the lowest paths were then tried in DFT. The record gives one that runs downhill from the gas if there is one, and otherwise the lowest, preferring those without side reactions. Each saddle has a negative curvature in DFT, and was followed down on both sides. A lower path, or another reaction altogether, may exist. Any barrier between the gas and the path's start wasn't searched for in DFT.", "zero_point_terms": "They are harmonic, from the vibrations of 15 atoms at and around the reacting bonds, with all the others held. Each is for r²SCAN+rVV10's own states, and needn't suit a method whose value is between others. None is given for a value whose free molecule isn't wholly among those atoms.", "warnings": "The optimiser's points go through the program's interface for dynamics, which can warn of a trajectory's energy whenever the search jumps to an unrelated structure. A real change of electronic state at a given structure shows against its single point, and is then listed as a doubt."}, "known_errors": ["This sort of step missed our check against measurements. Against 4 measured apparent activation energies, of silanes with silica's OH and of water with Al–CH₃, with zero-point terms added, r²SCAN+rVV10 was off by 0.27 eV on average (31% of their mean size), and too low in 2. On the same structures the error was 0.26 eV (30%) in HSE06-D3(BJ), 0.28 eV (33%) in rev-vdW-DF2, 0.48 eV (56%) in RPBE. Of 5 differences over 0.3 eV between those cases, r²SCAN+rVV10 had the right sign in 3, and was off by 0.45 eV (55%) on average. One reference was measured in supercritical CO₂, and one is our slope through two measured rates. No barrier of a metal precursor, or on a nitride, was checked. As a rough test of energies, one molecule's ligand exchanges in r²SCAN+rVV10 released this share of a whole cycle's measured heat, which includes the film's condensation: 72% for Al₂O₃.", "In 97 random steps of this kind, searched with one potential, a second search with twice the tries found a path more than 0.1 eV lower, or one with no barrier, in 16, where barriers averaged 0.9 eV. Three slower ones hadn't ended, and neither search can find a mechanism that wasn't among its routes.", "On our structures, mostly of non-metals, VASP's single points repeated 133 of r²SCAN+rVV10's barriers to 0.008 eV on average (1% of their mean size), and 159 reaction energies to 0.012 eV (1%). A finer k-mesh moved such values by under 0.01 eV on average (under 1%), and by 0.17 eV at most.", "Energies are electronic ones, extrapolated to no smearing, with no zero-point, thermal or entropy terms and no spin–orbit coupling. They hold for this slab and coverage, and the slab's size wasn't varied for this case."], "doubts": ["Some of these results are doubtful; see the notes after them."], "reacting_bonds": {"site_and_mechanism": "at an OH bonded to three Zn, with that group's own hydrogen", "bonds_to_form": ["H112–N136", "Zr115–O106"], "bonds_to_break": ["O106–H112"], "bonds_free_to_break_or_stay": ["Zr115–N136"]}, "outcome": "One saddle was found on the path. The path's largest rise is from the path's end to the products apart.", "values": [{"quantity": "barrier", "definition": "The energy of the saddle less that of the adsorbed complex. The path itself starts 0.30 eV above the latter, and no barrier between those two was calculated.", "eV": {"r²SCAN+rVV10": 0.32, "HSE06-D3(BJ)": 0.36, "rev-vdW-DF2": 0.3, "RPBE": 0.39}, "agreement": "The slab's 3 methods with dispersion span 0.06 eV, or 19% of r²SCAN+rVV10's value.", "zero_point_term_to_add_eV": {"r²SCAN+rVV10": -0.11}}, {"quantity": "saddle's energy from the gas", "definition": "The energy of the saddle less that of the reactants apart. It's negative where the saddle lies below the gas's level.", "eV": {"r²SCAN+rVV10": -2.05, "HSE06-D3(BJ)": -2.11, "rev-vdW-DF2": -1.63, "RPBE": 0.84}, "agreement": "The slab's 3 methods with dispersion agree on the sign, and span 0.48 eV, or 23% of r²SCAN+rVV10's value. RPBE, without dispersion, has the opposite sign to r²SCAN+rVV10."}, {"quantity": "reverse barrier", "definition": "The energy of the saddle less that of the path's end.", "eV": {"r²SCAN+rVV10": 0.65, "HSE06-D3(BJ)": 0.52, "rev-vdW-DF2": 0.55, "RPBE": 0.34}, "agreement": "The slab's 3 methods with dispersion span 0.13 eV, or 20% of r²SCAN+rVV10's value.", "zero_point_term_to_add_eV": {"r²SCAN+rVV10": -0.17}}, {"quantity": "largest rise", "definition": "Each method's own largest rise from one state to a later one, between the reactants and the products, among the states that it calculated. In r²SCAN+rVV10 it's from the path's end to the products apart.", "eV": {"r²SCAN+rVV10": 0.45, "HSE06-D3(BJ)": 0.36, "rev-vdW-DF2": 0.32, "RPBE": 0.84}, "agreement": "The slab's 3 methods with dispersion span 0.13 eV, or 29% of r²SCAN+rVV10's value.", "zero_point_term_to_add_eV": {"r²SCAN+rVV10": -0.07}}, {"quantity": "adsorption energy", "definition": "The energy of the adsorbed complex less that of the reactants apart. It's negative where the gas binds, before it reacts. In that state a ligand has slipped on its centre (Zr115–C117, Zr115–C118, Zr115–C119 and Zr115–C120 parted). Only places near the reacting sites were searched.", "eV": {"r²SCAN+rVV10": -2.37, "HSE06-D3(BJ)": -2.47, "rev-vdW-DF2": -1.93, "RPBE": 0.45}, "agreement": "The slab's 3 methods with dispersion agree on the sign, and span 0.54 eV, or 23% of r²SCAN+rVV10's value. RPBE, without dispersion, has the opposite sign to r²SCAN+rVV10."}, {"quantity": "reaction energy", "definition": "The energy of the products apart less that of the reactants apart. It's negative where the step releases energy. The surface after was relaxed from this path's end, and may not be in its lowest form.", "eV": {"r²SCAN+rVV10": -2.25, "HSE06-D3(BJ)": -2.37, "rev-vdW-DF2": -1.86, "RPBE": -0.28}, "agreement": "The slab's 3 methods with dispersion agree on the sign, and span 0.51 eV, or 23% of r²SCAN+rVV10's value. RPBE, without dispersion, has the same sign as r²SCAN+rVV10."}, {"quantity": "reaction energy to the lowest product found", "definition": "The same equation's energy, to the lowest product of a separate search over sites and conformers, which a learned potential proposed and DFT relaxed. No path to that product was calculated. This case's series take this value. Its route or site, before it relaxed: at an OH bonded to three Zn, with the proton of a neighbour, an OH bonded to three Zn. In it O103 is bonded to Zr115 and Zn92; O106 is bonded to H112, Zn102 and Zr115.", "eV": {"r²SCAN+rVV10": -3.23, "HSE06-D3(BJ)": -3.37, "rev-vdW-DF2": -2.8, "RPBE": -1.02}, "agreement": "The slab's 3 methods with dispersion agree on the sign, and span 0.57 eV, or 18% of r²SCAN+rVV10's value. RPBE, without dispersion, has the same sign as r²SCAN+rVV10."}, {"quantity": "reaction energy before anything leaves", "definition": "The energy of the path's end less that of the reactants apart.", "eV": {"r²SCAN+rVV10": -2.7, "HSE06-D3(BJ)": -2.63, "rev-vdW-DF2": -2.18, "RPBE": 0.51}, "agreement": "The slab's 3 methods with dispersion agree on the sign, and span 0.52 eV, or 19% of r²SCAN+rVV10's value. RPBE, without dispersion, has the opposite sign to r²SCAN+rVV10."}, {"quantity": "desorption energy of what leaves", "definition": "The energy of the products apart less that of the path's end. It includes the surface's relaxation afterwards, and no barrier to it was searched for.", "eV": {"r²SCAN+rVV10": 0.45, "HSE06-D3(BJ)": 0.26, "rev-vdW-DF2": 0.32, "RPBE": -0.79}, "agreement": "The slab's 3 methods with dispersion agree on the sign, and span 0.19 eV, or 42% of r²SCAN+rVV10's value. RPBE, without dispersion, has the opposite sign to r²SCAN+rVV10.", "zero_point_term_to_add_eV": {"r²SCAN+rVV10": -0.07}}], "rate_constants": {"about": "log₁₀ of rates in s⁻¹ over one saddle at one site, by harmonic transition-state theory. Each takes its method's energies, and r²SCAN+rVV10's quantum vibrations of the atoms that the zero-point terms cover, with those under 50 cm⁻¹ raised to that. The spread is that of the methods with dispersion. It isn't the whole error, since tunnelling, other paths, anharmonic motion and the other atoms' entropy are left out. None is given where a barrier is too low for the theory, or from a molecule that the method binds by under 3kT. They haven't been checked against measurements, and aren't rates of growth or etching.", "tables": [{"of": "From the adsorbed complex over the saddle. The molecule can desorb instead, so this doesn't rank gases by how readily they react. Another stretch of the step rises by more than this barrier, so the whole step can be slower.", "rates": [{"celsius": 100, "log10_per_second": {"r²SCAN+rVV10": 9.8, "HSE06-D3(BJ)": 9.1, "rev-vdW-DF2": 10.1, "RPBE": null}, "spread_in_decades": 1.0}, {"celsius": 200, "log10_per_second": {"r²SCAN+rVV10": 10.4, "HSE06-D3(BJ)": 9.9, "rev-vdW-DF2": 10.6, "RPBE": null}, "spread_in_decades": 0.7}, {"celsius": 300, "log10_per_second": {"r²SCAN+rVV10": 10.8, "HSE06-D3(BJ)": 10.4, "rev-vdW-DF2": 11.0, "RPBE": null}, "spread_in_decades": 0.6}, {"celsius": 400, "log10_per_second": {"r²SCAN+rVV10": 11.1, "HSE06-D3(BJ)": 10.7, "rev-vdW-DF2": 11.2, "RPBE": null}, "spread_in_decades": 0.5}]}, {"of": "Backwards from the path's end over the saddle. The molecule can desorb instead, so this doesn't rank gases by how readily they react.", "rates": [{"celsius": 100, "log10_per_second": {"r²SCAN+rVV10": 6.1, "HSE06-D3(BJ)": 7.8, "rev-vdW-DF2": 7.5, "RPBE": null}, "spread_in_decades": 1.7}, {"celsius": 200, "log10_per_second": {"r²SCAN+rVV10": 7.5, "HSE06-D3(BJ)": 8.9, "rev-vdW-DF2": 8.6, "RPBE": null}, "spread_in_decades": 1.4}, {"celsius": 300, "log10_per_second": {"r²SCAN+rVV10": 8.4, "HSE06-D3(BJ)": 9.5, "rev-vdW-DF2": 9.3, "RPBE": null}, "spread_in_decades": 1.1}, {"celsius": 400, "log10_per_second": {"r²SCAN+rVV10": 9.1, "HSE06-D3(BJ)": 10.0, "rev-vdW-DF2": 9.8, "RPBE": null}, "spread_in_decades": 0.9}]}]}, "states": {"about": "All of these are r²SCAN+rVV10's, unless a key names another method. An atom's number is its place in the cell, and a bonded neighbour is any atom within about 1.3 times the sum of the covalent radii, which at a saddle can be a mere contact. Energies count from the surface before the step, with any arriving gas far away. An imaginary wavenumber is from DFT's curvature along a direction that the optimiser's model gave, so its size is a lower limit. Stiff vibrations are the harmonic ones above 1300 cm⁻¹, of the atoms around the reacting bonds alone. A slab's gap and edges are those of the whole thin slab at its k-points, surface states and underside included, so they aren't the material's own. Where a molecule has no bound empty level, its LUMO is a state of its box. The dipole is the whole cell's, and is positive where its positive end is on top.", "in_order": [{"state": "the surface before the step", "is": "a minimum", "lengths_Å": {"O106–H112": 0.96}, "stiff_vibrations_per_cm": [3830], "bonded_neighbours_Å": {"O106": "H112 0.96, Zn102 2.09, Zn92 2.20, Zn94 2.21", "H112": "O106 0.96"}, "bader_charges_e": {"O106": -1.25, "H112": 0.54}, "gap_eV": {"r²SCAN+rVV10": 1.57, "HSE06-D3(BJ)": 2.86}, "band_edges_from_the_vacuum_eV": {"r²SCAN+rVV10": {"highest_filled": -4.23, "lowest_empty": -2.67}, "HSE06-D3(BJ)": {"highest_filled": -4.99, "lowest_empty": -2.13}}, "dipole_e_Å": 0.35}, {"state": "the arriving gas", "is": "a molecule of ZrC₁₁H₂₃N₃", "lengths_Å": {"Zr115–N136": 2.07}, "bonded_neighbours_Å": {"Zr115": "N145 2.06, N127 2.06, N136 2.07, C119 2.54, C120 2.56, C118 2.57, C117 2.59, C116 2.59", "N136": "C135 1.44, C137 1.45, Zr115 2.07"}, "bader_charges_e": {"Zr115": 2.31, "N136": -1.25}, "homo_lumo_gap_eV": {"r²SCAN+rVV10": 3.54, "HSE06-D3(BJ)": 4.41}}, {"state": "the adsorbed complex", "is": "a minimum off the path, the lowest that was found with the gas whole, which may lie at another site", "energy_eV": -2.37, "lengths_Å": {"Zr115–N136": 2.09, "Zr115–O103": 2.2, "Zr115–O106": 2.22}, "bonded_neighbours_Å": {"O103": "H109 0.98, Zn97 1.96, Zr115 2.20", "O106": "H112 0.97, Zn102 1.97, Zr115 2.22", "Zr115": "N136 2.09, N145 2.10, N127 2.34, O103 2.20, O106 2.22, C116 2.49", "N136": "C137 1.44, C135 1.45, Zr115 2.09"}, "bader_charges_e": {"O103": -1.31, "O106": -1.31, "Zr115": 2.5, "N136": -1.22, "sum over the atoms from the gas": 0.08}, "gap_eV": {"r²SCAN+rVV10": 0.44, "HSE06-D3(BJ)": 1.29}, "dipole_e_Å": -0.74, "other_bonds_since_the_reactants": "Zn92–N127 and O103–Zr115 formed, and Zn91–O105, Zn92–O103, Zn92–O106, Zn93–O107, Zn94–O106, Zn95–O103, Zr115–C117, Zr115–C118 and 2 more parted"}, {"state": "the path's start", "is": "a minimum", "energy_eV": -2.07, "lengths_Å": {"H112–N136": 1.73, "Zr115–O106": 2.16, "O106–H112": 1.01, "Zr115–N136": 2.28}, "other_bonds_since_the_reactants": "Zn102–N145 and O103–Zr115 formed, and Zr115–N145 lengthened by over a fifth, and Zn92–O103, Zn93–O107, Zn94–O106, Zn95–O103, Zn96–O104 and Zn102–O106 parted"}, {"state": "the saddle", "is": "a saddle", "energy_eV": -2.05, "lengths_Å": {"H112–N136": 1.43, "Zr115–O106": 2.09, "O106–H112": 1.1, "Zr115–N136": 2.37}, "angles_deg": {"O106–H112–N136": 147, "Zr115–N136–H112": 66, "H112–O106–Zr115": 82, "N136–Zr115–O106": 66}, "imaginary_wavenumber_per_cm": 312, "bonded_neighbours_Å": {"O106": "H112 1.10, Zn92 1.90, Zr115 2.09", "H112": "O106 1.10, Zr115 2.21", "Zr115": "O106 2.09, O103 2.26, N127 2.15, N136 2.37, N145 2.48, H112 2.21, C116 2.60, C117 2.60, C120 2.60, C119 2.62, C118 2.62", "N136": "C135 1.44, C137 1.45, Zr115 2.37"}, "bader_charges_e": {"O106": -1.27, "H112": 0.57, "Zr115": 2.43, "N136": -1.21}, "gap_eV": {"r²SCAN+rVV10": 0.6, "HSE06-D3(BJ)": 1.52}, "dipole_e_Å": -0.58, "other_bonds_since_the_reactants": "Zn102–N145 and O103–Zr115 formed, and Zr115–N145 lengthened by over a fifth, and Zn92–O103, Zn93–O107, Zn94–O106, Zn95–O103, Zn96–O104 and Zn102–O106 parted"}, {"state": "the path's end", "is": "a minimum", "energy_eV": -2.7, "lengths_Å": {"H112–N136": 1.02, "Zr115–O106": 1.97, "O106–H112": 2.4, "Zr115–N136": 2.57}, "bonded_neighbours_Å": {"O106": "Zn92 1.97, Zn94 2.17, Zr115 1.97", "H112": "N136 1.02", "Zr115": "O106 1.97, O103 2.31, N127 2.16, N145 2.35, N136 2.57, C117 2.65, C118 2.68, C116 2.69, C120 2.71, C119 2.71", "N136": "H112 1.02, C135 1.47, C137 1.47, Zr115 2.57"}, "bader_charges_e": {"O106": -1.25, "H112": 0.35, "Zr115": 2.44, "N136": -1.08}, "gap_eV": {"r²SCAN+rVV10": 0.87, "HSE06-D3(BJ)": 1.81}, "dipole_e_Å": -0.31, "other_bonds_since_the_reactants": "Zn102–N145 and O103–Zr115 formed, and Zn92–O103, Zn93–O107, Zn95–O103, Zn96–O104 and Zn102–O106 parted"}, {"state": "the surface after the step", "is": "a minimum", "lengths_Å": {"Zr115–O106": 1.88}, "bonded_neighbours_Å": {"O106": "Zr115 1.88, Zn92 1.90", "Zr115": "O106 1.88, O103 2.28, N127 2.17, N145 2.37, C120 2.56, C116 2.58, C119 2.58, C118 2.63, C117 2.63"}, "bader_charges_e": {"O106": -1.21, "Zr115": 2.42}, "gap_eV": {"r²SCAN+rVV10": 0.63, "HSE06-D3(BJ)": 1.54}, "band_edges_from_the_vacuum_eV": {"r²SCAN+rVV10": {"highest_filled": -4.68, "lowest_empty": -4.05}, "HSE06-D3(BJ)": {"highest_filled": -5.18, "lowest_empty": -3.64}}, "dipole_e_Å": -0.53, "other_bonds_since_the_reactants": "Zn102–N145 and O103–Zr115 formed, and Zn92–O103, Zn93–O107, Zn94–O106, Zn95–O103, Zn96–O104 and Zn102–O106 parted"}, {"state": "the leaving gas", "is": "a molecule of C₂H₇N", "lengths_Å": {"H112–N136": 1.01}, "bonded_neighbours_Å": {"H112": "N136 1.01", "N136": "H112 1.01, C135 1.45, C137 1.45"}, "bader_charges_e": {"H112": 0.34, "N136": -1.03}, "homo_lumo_gap_eV": {"r²SCAN+rVV10": 5.15, "HSE06-D3(BJ)": 5.6}}]}, "structures": {"about": "Positions in Å of the reacting groups and the atoms that hold them, with the vacuum along +z. The slab is periodic in its plane, so two bonded atoms may be printed a cell apart. The minima and saddles are r²SCAN+rVV10's.", "the path's start": "Zn92 0.82 7.97 15.38; Zn94 0.77 4.71 15.44; Zn102 -1.95 6.55 15.65; O103 -1.00 9.53 17.16; O106 0.64 7.22 17.16; H112 1.45 7.64 17.57; Zr115 -0.41 8.11 18.82; C116 -0.78 8.60 21.34; C117 -2.07 8.48 20.76; C118 -2.25 9.59 19.90; C119 -1.09 10.38 19.94; C120 -0.18 9.76 20.83; H121 -0.33 7.92 22.04; H122 -2.79 7.71 20.97; H123 -3.13 9.80 19.31; H124 -0.91 11.28 19.37; H125 0.81 10.12 21.07; C126 1.16 5.36 19.28; N127 0.14 6.26 19.77; C128 -0.46 5.60 20.91; H129 1.88 5.11 20.08; H130 0.74 4.39 18.96; H131 1.72 5.76 18.44; H132 -1.33 6.12 21.29; H133 0.26 5.47 21.73; H134 -0.79 4.58 20.64; C135 2.02 10.20 18.37; N136 1.76 8.84 18.78; C137 2.70 8.46 19.81; H138 1.95 10.93 19.20; H139 3.04 10.32 17.95; H140 1.31 10.52 17.61; H141 3.74 8.49 19.43; H142 2.68 9.14 20.68; H143 2.50 7.45 20.16; C144 -2.40 5.52 18.20; N145 -2.21 6.87 17.64; C146 -3.48 7.57 17.80; H147 -3.20 4.96 17.67; H148 -2.69 5.56 19.26; H149 -1.47 4.96 18.13; H150 -4.30 7.06 17.26; H151 -3.80 7.61 18.85; H152 -3.40 8.60 17.44", "the saddle": "Zn92 0.84 7.97 15.39; Zn94 0.77 4.68 15.42; Zn102 -1.94 6.55 15.64; O103 -1.06 9.58 17.18; O106 0.79 7.45 17.21; H112 1.54 8.11 17.68; Zr115 -0.38 8.15 18.79; C116 -0.72 8.58 21.33; C117 -2.02 8.45 20.79; C118 -2.25 9.57 19.96; C119 -1.10 10.37 19.97; C120 -0.15 9.76 20.82; H121 -0.23 7.90 22.01; H122 -2.72 7.66 21.00; H123 -3.15 9.77 19.39; H124 -0.95 11.29 19.42; H125 0.84 10.14 21.05; C126 1.26 5.42 19.15; N127 0.24 6.30 19.70; C128 -0.30 5.60 20.85; H129 2.02 5.19 19.91; H130 0.84 4.43 18.86; H131 1.74 5.85 18.28; H132 -1.17 6.10 21.28; H133 0.45 5.47 21.64; H134 -0.63 4.58 20.57; C135 2.02 10.43 18.41; N136 1.82 9.04 18.73; C137 2.81 8.60 19.68; H138 1.97 11.09 19.29; H139 3.01 10.62 17.95; H140 1.25 10.79 17.71; H141 3.84 8.74 19.29; H142 2.77 9.15 20.64; H143 2.68 7.54 19.91; C144 -2.33 5.53 18.21; N145 -2.16 6.88 17.64; C146 -3.45 7.56 17.81; H147 -3.13 4.96 17.70; H148 -2.60 5.57 19.27; H149 -1.40 4.97 18.12; H150 -4.25 7.04 17.27; H151 -3.76 7.59 18.86; H152 -3.38 8.59 17.46", "the path's end": "Zn92 0.79 7.88 15.36; Zn94 0.72 4.91 15.67; Zn102 -1.95 6.49 15.63; O103 -0.88 9.23 17.10; O106 0.40 6.68 16.87; H112 2.06 8.35 17.34; Zr115 -0.33 7.49 18.52; C116 -0.53 7.78 21.19; C117 -1.84 7.85 20.67; C118 -1.95 9.07 19.96; C119 -0.71 9.72 20.01; C120 0.17 8.92 20.77; H121 -0.13 6.99 21.80; H122 -2.64 7.14 20.84; H123 -2.83 9.45 19.47; H124 -0.48 10.68 19.56; H125 1.19 9.15 21.03; C126 1.48 4.87 18.87; N127 0.34 5.61 19.36; C128 -0.22 4.86 20.46; H129 2.29 4.83 19.62; H130 1.24 3.81 18.65; H131 1.89 5.31 17.96; H132 -1.14 5.30 20.84; H133 0.49 4.75 21.30; H134 -0.47 3.83 20.14; C135 2.12 10.07 18.41; N136 1.97 8.61 18.32; C137 3.04 7.92 19.05; H138 2.09 10.37 19.45; H139 3.08 10.40 17.98; H140 1.30 10.56 17.88; H141 4.03 8.33 18.79; H142 2.88 8.05 20.12; H143 3.02 6.86 18.82; C144 -2.67 5.33 18.12; N145 -2.35 6.67 17.63; C146 -3.53 7.50 17.82; H147 -3.55 4.90 17.59; H148 -2.94 5.33 19.19; H149 -1.82 4.66 17.98; H150 -4.37 7.11 17.24; H151 -3.86 7.53 18.87; H152 -3.33 8.53 17.51"}, "notes_on_the_results": {"doubts": ["By the path's start, Zn102–N145, O103–Zr115 and H112–Zr115 formed, and Zr115–N145 lengthened by over a fifth too. The equation doesn't show that, and the energies include it.", "This path's product lies 1.0 eV above the lowest that was found in r²SCAN+rVV10, so the rise to it is this path's alone, and the step's may be far lower."]}, "run_times": ["search for the step's paths with the learned potential PET-MAD and D3(BJ) (152 atoms): 10,786 s on 16 vCPUs (AMD EPYC).", "first guesses at the step's saddles with the learned potential PET-MAD and D3(BJ) (152 atoms): 905 s on 16 vCPUs (AMD EPYC).", "searches for saddles and their ends with a learned potential, and not DFT, 3 runs (152 atoms): 37 to 333 s each on one shared H100.", "turning groups about their bonds, with no energies: 3 s on 4 vCPUs (Intel Xeon).", "relaxations with a learned potential, and not DFT, 2 runs (142 to 152 atoms): 33 to 55 s each on one shared H100.", "checks of the proposed structures with the learned potential PET-MAD and D3(BJ), 2 runs (152 atoms): 84 to 640 s each on 8 vCPUs (Intel Xeon).", "r²SCAN+rVV10 relaxation in our DFT code, with the learned potential PET-MAD choosing the steps, 7 runs (114 to 152 atoms): 48 to 478 s each on 16 vCPUs (AMD EPYC, Intel Xeon).", "r²SCAN+rVV10 single point in our DFT code, with a search for lower electronic states, 10 runs (114 to 152 atoms): 72 to 370 s each on 16 vCPUs (AMD EPYC, AMD EPYC 9755, Intel Xeon).", "r²SCAN+rVV10 relaxation of a molecule in our DFT code, with the learned potential PET-MAD choosing the steps (38 atoms): 38 s on 16 vCPUs (AMD EPYC).", "r²SCAN+rVV10 single point of a molecule in our DFT code, with a search for lower electronic states (38 atoms): 39 s on 16 vCPUs (AMD EPYC).", "r²SCAN+rVV10 search for saddles and their ends in our DFT code, with the learned potential PET-MAD choosing the steps (152 atoms): 1,477 s on 16 vCPUs (AMD EPYC).", "search for the lowest product with the learned potential PET-MAD and D3(BJ) (152 atoms): 895 s on 16 vCPUs (AMD EPYC).", "r²SCAN+rVV10 relaxation of a molecule in our DFT code, with the learned potential PET-MAD choosing the steps, 2 runs (10 atoms): 26 to 57 s each on 8 vCPUs (AMD EPYC, Intel Xeon).", "r²SCAN+rVV10 single point of a molecule in our DFT code, with a search for lower electronic states, 2 runs (10 atoms): 25 to 32 s each on 8 vCPUs (AMD EPYC).", "rev-vdW-DF2 single point in our DFT code, with a search for lower electronic states, 2 runs (114 to 142 atoms): 60 to 149 s each on 16 vCPUs (AMD EPYC, Intel Xeon).", "RPBE single point in our DFT code, with a search for lower electronic states, 2 runs (114 to 142 atoms): 37 to 64 s each on 16 vCPUs (AMD EPYC, Intel Xeon).", "HSE06-D3(BJ) single point in our DFT code, with a search for lower electronic states (142 atoms): 20 s on one H100.", "ωB97M-V single point in our DFT code, with a search for lower electronic states (142 atoms): 27 s on one H100.", "rev-vdW-DF2 single point of a molecule in our DFT code, with a search for lower electronic states (38 atoms): 43 s on 16 vCPUs (Intel Xeon).", "RPBE single point of a molecule in our DFT code, with a search for lower electronic states (38 atoms): 23 s on 16 vCPUs (Intel Xeon).", "HSE06-D3(BJ) single point of a molecule in our DFT code, with a search for lower electronic states (38 atoms): 10 s on one H200.", "rev-vdW-DF2 single point of a molecule in our DFT code, with a search for lower electronic states (10 atoms): 23 s on 8 vCPUs (AMD EPYC).", "RPBE single point of a molecule in our DFT code, with a search for lower electronic states (10 atoms): 17 s on 8 vCPUs (Intel Xeon).", "HSE06-D3(BJ) single point of a molecule in our DFT code, with a search for lower electronic states (10 atoms): 58 s on 8 vCPUs (Intel Xeon).", "HSE06-D3(BJ) single point in our DFT code, with a search for lower electronic states (114 atoms): 17 s on one H200.", "rev-vdW-DF2 single points on 4 structures in our DFT code, with a search for lower electronic states (152 atoms): 410 s on 16 vCPUs (Intel Xeon).", "RPBE single points on 4 structures in our DFT code, with a search for lower electronic states (152 atoms): 157 s on 16 vCPUs (AMD EPYC).", "HSE06-D3(BJ) single points on 4 structures in our DFT code, with a search for lower electronic states (152 atoms): 58 s on one H100.", "r²SCAN+rVV10 force constants by finite differences in our DFT code, 6 runs (38 to 152 atoms): 251 to 2,358 s each on 16 vCPUs (AMD EPYC, Intel Xeon).", "r²SCAN+rVV10 force constants by finite differences in our DFT code (10 atoms): 506 s on 8 vCPUs (Intel Xeon)."]}